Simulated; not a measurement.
{"material": "amorphous Dy₀.₇Ga₀.₃O₁.₅ on 4H-SiC", "family": "amorphous insulators on GaN and silicon carbide", "design": {"channel": "4H-SiC", "host": "Dy", "guest": "Ga", "share": 0.3, "nitrogen": 0}, "what": "one periodic stack of amorphous Dy₀.₇Ga₀.₃O₁.₅ and 4H-SiC(0001), with two interfaces", "formula": "Dy28Ga12C120H24O72Si120", "method": "Quenched from the melt with the learned potential PET-MAD, and partly relaxed in r²SCAN (our DFT code) with the channel's inner planes held. The barriers use this stack's line-up, HSE06 edges for the channel, and dielectric-dependent PBE0 edges for the vibrating glass. The channel is two mirrored halves, whose backs are capped with hydrogen and face each other across a gap.", "check_against_measurements": {"summary": "Barriers for holes were compared with 18 photoemission values from three groups, mostly of simple oxides on GaN. A change of insulator within one group's values was 0.63 eV off, against 1.03 eV for predicting no change, but among the metal oxides alone it was hardly better than predicting no change. Barriers for electrons failed the same check (1.6 eV off, no better than no change), and oxynitrides, the interface's own dipole and the other properties are unchecked.", "properties": {"barrier for holes": {"bar": "missed, with an error in a change of 0.63 eV, where 0.5 was allowed and predicting no change gives 1.03", "least_change_taken_as_resolved": "0.65 eV"}}, "failed": {"barrier for electrons": "an error in a change of 1.63 eV, against a bar of 0.50 and 1.60 for predicting no change"}}, "known_limit": "Against 12 measured cases on GaN and SiC, ten of this method's conduction edges were within about 0.8 eV, as often high as low. MgO's was about 3 eV too low, and that of an oxide of Al and Ti 1.5 eV too high. So a change in the barrier for electrons between insulators was no better than predicting none. Where our DFT code holds a lanthanide's 4f shell in the core, it uses pslibrary's PAW files with an added f projector. That projector was set by agreement with VASP, so a repeat in VASP isn't wholly independent.", "caveats": ["The learned potential treated Dy as Y. DFT has Dy with its 4f shell in the core, so the edges leave out any 4f levels.", "By our own rule, a cell is partly crystallised if its cations' strongest Bragg peak is over half a perfect crystal's. Glassy ones have 0.15 to 0.4 of it, and some lie between.", "The hybrid's gaps of these glasses can miss those of real films by about 2 eV either way. Silica's is 9.9 eV against a measured 8.9 (Afanas'ev and Stesmans, 2000), and MgO's barriers on GaN are 2.3 eV for holes and 0.1 for electrons, against a measured 1.2 and 2.8 (Supardan and colleagues, 2019)."], "quench_ps": 13.8, "partly_crystallised": false, "strongest_bragg_peak_of_the_cations": 0.217, "barriers_ev": {"electrons": -0.138, "holes": 2.472}, "r2scan_gap_at_one_k_point_ev": 1.985, "largest_force_left_ev_angstrom": 0.04, "structure_from_learned_potential": {"lattice_angstrom": [[9.228, 5.328, 0.0], [-9.228, 5.328, 0.0], [0.0, 0.0, 45.764]], "sites_fractional": [["Si", 0.0043, 0.5076, 0.5983], ["Si", 0.1672, 0.8374, 0.5981], ["Si", 0.9975, 0.0015, 0.6004], ["Si", 0.1677, 0.3358, 0.5998], ["Si", 0.3374, 0.671, 0.599], ["Si", 0.3322, 0.1676, 0.6001], ["Si", 0.5009, 0.5007, 0.6008], ["Si", 0.6691, 0.8392, 0.5975], ["Si", 0.4988, 0.0019, 0.5993], ["Si", 0.6647, 0.3301, 0.5999], ["Si", 0.834, 0.6651, 0.5991], ["Si", 0.8361, 0.172, 0.5994], ["C", 0.1712, 0.6724, 0.5847], ["C", 0.3341, 0.0038, 0.5851], ["C", 0.1659, 0.1672, 0.5865], ["C", 0.3353, 0.5016, 0.5861], ["C", 0.5012, 0.8373, 0.5847], ["C", 0.4996, 0.3343, 0.5862], ["C", 0.6666, 0.6674, 0.586], ["C", 0.8362, 0.0055, 0.585], ["C", 0.6669, 0.1666, 0.5858], ["C", 0.8313, 0.4978, 0.5854], ["C", 0.9986, 0.8352, 0.5855], ["C", 0.0023, 0.3372, 0.5854], ["Si", 0.1676, 0.6677, 0.5437], ["Si", 0.3336, 0.0009, 0.5439], ["Si", 0.1664, 0.1665, 0.5444], ["Si", 0.3337, 0.5001, 0.5443], ["Si", 0.4999, 0.8342, 0.5437], ["Si", 0.4998, 0.3336, 0.5444], ["Si", 0.6662, 0.6661, 0.5442], ["Si", 0.8343, 0.0013, 0.5438], ["Si", 0.6667, 0.1666, 0.5441], ["Si", 0.8325, 0.4992, 0.544], ["Si", 0.9995, 0.8338, 0.5441], ["Si", 0.0004, 0.3338, 0.5441], ["C", 0.1667, 0.5, 0.5302], ["C", 0.3333, 0.8333, 0.5302], ["C", 0.1667, 1.0, 0.5302], ["C", 0.3333, 0.3333, 0.5302], ["C", 0.5, 0.6667, 0.5302], ["C", 0.5, 0.1667, 0.5302], ["C", 0.6667, 0.5, 0.5302], ["C", 0.8333, 0.8333, 0.5302], ["C", 0.6667, 1.0, 0.5302], ["C", 0.8333, 0.3333, 0.5302], ["C", 0.0, 0.6667, 0.5302], ["C", 0.0, 0.1667, 0.5302], ["Si", 0.1667, 0.5, 0.4888], ["Si", 0.3333, 0.8333, 0.4888], ["Si", 0.1667, 1.0, 0.4888], ["Si", 0.3333, 0.3333, 0.4888], ["Si", 0.5, 0.6667, 0.4888], ["Si", 0.5, 0.1667, 0.4888], ["Si", 0.6667, 0.5, 0.4888], ["Si", 0.8333, 0.8333, 0.4888], ["Si", 0.6667, 1.0, 0.4888], ["Si", 0.8333, 0.3333, 0.4888], ["Si", 0.0, 0.6667, 0.4888], ["Si", 0.0, 0.1667, 0.4888], ["C", 0.1667, 0.6667, 0.475], ["C", 0.3333, 0.0, 0.475], ["C", 0.1667, 0.1667, 0.475], ["C", 0.3333, 0.5, 0.475], ["C", 0.5, 0.8333, 0.475], ["C", 0.5, 0.3333, 0.475], ["C", 0.6667, 0.6667, 0.475], ["C", 0.8333, 0.0, 0.475], ["C", 0.6667, 0.1667, 0.475], ["C", 0.8333, 0.5, 0.475], ["C", 0.0, 0.8333, 0.475], ["C", 0.0, 0.3333, 0.475], ["Si", 0.1667, 0.6667, 0.4338], ["Si", 0.3333, 0.0, 0.4338], ["Si", 0.1667, 0.1667, 0.4338], ["Si", 0.3333, 0.5, 0.4338], ["Si", 0.5, 0.8333, 0.4338], ["Si", 0.5, 0.3333, 0.4338], ["Si", 0.6667, 0.6667, 0.4338], ["Si", 0.8333, 0.0, 0.4338], ["Si", 0.6667, 0.1667, 0.4338], ["Si", 0.8333, 0.5, 0.4338], ["Si", 0.0, 0.8333, 0.4338], ["Si", 0.0, 0.3333, 0.4338], ["C", 1.0, 0.5, 0.4201], ["C", 0.1667, 0.8333, 0.4201], ["C", 0.0, 0.0, 0.4201], ["C", 0.1667, 0.3333, 0.4201], ["C", 0.3333, 0.6667, 0.4201], ["C", 0.3333, 0.1667, 0.4201], ["C", 0.5, 0.5, 0.4201], ["C", 0.6667, 0.8333, 0.4201], ["C", 0.5, 1.0, 0.4201], ["C", 0.6667, 0.3333, 0.4201], ["C", 0.8333, 0.6667, 0.4201], ["C", 0.8333, 0.1667, 0.4201], ["Si", 1.0, 0.5, 0.3787], ["Si", 0.1667, 0.8333, 0.3787], ["Si", 0.0, 0.0, 0.3787], ["Si", 0.1667, 0.3333, 0.3787], ["Si", 0.3333, 0.6667, 0.3787], ["Si", 0.3333, 0.1667, 0.3787], ["Si", 0.5, 0.5, 0.3787], ["Si", 0.6667, 0.8333, 0.3787], ["Si", 0.5, 1.0, 0.3787], ["Si", 0.6667, 0.3333, 0.3787], ["Si", 0.8333, 0.6667, 0.3787], ["Si", 0.8333, 0.1667, 0.3787], ["C", 0.1667, 0.6667, 0.365], ["C", 0.3333, 0.0, 0.365], ["C", 0.1667, 0.1667, 0.365], ["C", 0.3333, 0.5, 0.365], ["C", 0.5, 0.8333, 0.365], ["C", 0.5, 0.3333, 0.365], ["C", 0.6667, 0.6667, 0.365], ["C", 0.8333, 0.0, 0.365], ["C", 0.6667, 0.1667, 0.365], ["C", 0.8333, 0.5, 0.365], ["C", 0.0, 0.8333, 0.365], ["C", 0.0, 0.3333, 0.365], ["H", 0.1667, 0.6667, 0.3416], ["H", 0.3333, 0.0, 0.3416], ["H", 0.1667, 0.1667, 0.3416], ["H", 0.3333, 0.5, 0.3416], ["H", 0.5, 0.8333, 0.3416], ["H", 0.5, 0.3333, 0.3416], ["H", 0.6667, 0.6667, 0.3416], ["H", 0.8333, 0.0, 0.3416], ["H", 0.6667, 0.1667, 0.3416], ["H", 0.8333, 0.5, 0.3416], ["H", 0.0, 0.8333, 0.3416], ["H", 0.0, 0.3333, 0.3416], ["Si", 0.9994, 0.5019, 0.0021], ["Si", 0.164, 0.8352, 0.0002], ["Si", 0.9978, 0.9988, 0.9987], ["Si", 0.1656, 0.3342, 0.9985], ["Si", 0.3318, 0.6663, 0.999], ["Si", 0.3346, 0.165, 0.999], ["Si", 0.4997, 0.5016, 0.9991], ["Si", 0.6687, 0.8382, 0.999], ["Si", 0.5017, 0.0002, 0.0005], ["Si", 0.6635, 0.3345, 0.0042], ["Si", 0.8331, 0.6704, 0.9972], ["Si", 0.8338, 0.1678, 0.0012], ["C", 0.1665, 0.6686, 0.0134], ["C", 0.3331, 0.9999, 0.0138], ["C", 0.1672, 0.1673, 0.0118], ["C", 0.3322, 0.5001, 0.0129], ["C", 0.4987, 0.832, 0.0133], ["C", 0.4956, 0.3335, 0.0142], ["C", 0.6667, 0.6683, 0.0126], ["C", 0.8345, 0.0026, 0.0139], ["C", 0.6671, 0.1669, 0.0148], ["C", 0.8336, 0.5038, 0.0141], ["C", 0.9982, 0.8337, 0.0134], ["C", 0.0006, 0.3348, 0.0142], ["Si", 0.167, 0.6673, 0.055], ["Si", 0.333, 0.0, 0.055], ["Si", 0.1669, 0.1668, 0.0541], ["Si", 0.3333, 0.5001, 0.0545], ["Si", 0.4996, 0.8325, 0.0547], ["Si", 0.4983, 0.3333, 0.0553], ["Si", 0.6669, 0.6671, 0.0542], ["Si", 0.8336, 0.0002, 0.0549], ["Si", 0.6668, 0.1661, 0.0557], ["Si", 0.8339, 0.5017, 0.0553], ["Si", 0.9992, 0.8333, 0.0546], ["Si", 0.0004, 0.3334, 0.0553], ["C", 0.1667, 0.5, 0.0687], ["C", 0.3333, 0.8333, 0.0687], ["C", 0.1667, 1.0, 0.0687], ["C", 0.3333, 0.3333, 0.0687], ["C", 0.5, 0.6667, 0.0687], ["C", 0.5, 0.1667, 0.0687], ["C", 0.6667, 0.5, 0.0687], ["C", 0.8333, 0.8333, 0.0687], ["C", 0.6667, 1.0, 0.0687], ["C", 0.8333, 0.3333, 0.0687], ["C", 0.0, 0.6667, 0.0687], ["C", 0.0, 0.1667, 0.0687], ["Si", 0.1667, 0.5, 0.11], ["Si", 0.3333, 0.8333, 0.11], ["Si", 0.1667, 1.0, 0.11], ["Si", 0.3333, 0.3333, 0.11], ["Si", 0.5, 0.6667, 0.11], ["Si", 0.5, 0.1667, 0.11], ["Si", 0.6667, 0.5, 0.11], ["Si", 0.8333, 0.8333, 0.11], ["Si", 0.6667, 1.0, 0.11], ["Si", 0.8333, 0.3333, 0.11], ["Si", 0.0, 0.6667, 0.11], ["Si", 0.0, 0.1667, 0.11], ["C", 0.1667, 0.6667, 0.1238], ["C", 0.3333, 0.0, 0.1238], ["C", 0.1667, 0.1667, 0.1238], ["C", 0.3333, 0.5, 0.1238], ["C", 0.5, 0.8333, 0.1238], ["C", 0.5, 0.3333, 0.1238], ["C", 0.6667, 0.6667, 0.1238], ["C", 0.8333, 0.0, 0.1238], ["C", 0.6667, 0.1667, 0.1238], ["C", 0.8333, 0.5, 0.1238], ["C", 0.0, 0.8333, 0.1238], ["C", 0.0, 0.3333, 0.1238], ["Si", 0.1667, 0.6667, 0.1651], ["Si", 0.3333, 0.0, 0.1651], ["Si", 0.1667, 0.1667, 0.1651], ["Si", 0.3333, 0.5, 0.1651], ["Si", 0.5, 0.8333, 0.1651], ["Si", 0.5, 0.3333, 0.1651], ["Si", 0.6667, 0.6667, 0.1651], ["Si", 0.8333, 0.0, 0.1651], ["Si", 0.6667, 0.1667, 0.1651], ["Si", 0.8333, 0.5, 0.1651], ["Si", 0.0, 0.8333, 0.1651], ["Si", 0.0, 0.3333, 0.1651], ["C", 1.0, 0.5, 0.1787], ["C", 0.1667, 0.8333, 0.1787], ["C", 0.0, 0.0, 0.1787], ["C", 0.1667, 0.3333, 0.1787], ["C", 0.3333, 0.6667, 0.1787], ["C", 0.3333, 0.1667, 0.1787], ["C", 0.5, 0.5, 0.1787], ["C", 0.6667, 0.8333, 0.1787], ["C", 0.5, 1.0, 0.1787], ["C", 0.6667, 0.3333, 0.1787], ["C", 0.8333, 0.6667, 0.1787], ["C", 0.8333, 0.1667, 0.1787], ["Si", 1.0, 0.5, 0.2201], ["Si", 0.1667, 0.8333, 0.2201], ["Si", 0.0, 0.0, 0.2201], ["Si", 0.1667, 0.3333, 0.2201], ["Si", 0.3333, 0.6667, 0.2201], ["Si", 0.3333, 0.1667, 0.2201], ["Si", 0.5, 0.5, 0.2201], ["Si", 0.6667, 0.8333, 0.2201], ["Si", 0.5, 1.0, 0.2201], ["Si", 0.6667, 0.3333, 0.2201], ["Si", 0.8333, 0.6667, 0.2201], ["Si", 0.8333, 0.1667, 0.2201], ["C", 0.1667, 0.6667, 0.2339], ["C", 0.3333, 0.0, 0.2339], ["C", 0.1667, 0.1667, 0.2339], ["C", 0.3333, 0.5, 0.2339], ["C", 0.5, 0.8333, 0.2339], ["C", 0.5, 0.3333, 0.2339], ["C", 0.6667, 0.6667, 0.2339], ["C", 0.8333, 0.0, 0.2339], ["C", 0.6667, 0.1667, 0.2339], ["C", 0.8333, 0.5, 0.2339], ["C", 0.0, 0.8333, 0.2339], ["C", 0.0, 0.3333, 0.2339], ["H", 0.1667, 0.6667, 0.2572], ["H", 0.3333, 0.0, 0.2572], ["H", 0.1667, 0.1667, 0.2572], ["H", 0.3333, 0.5, 0.2572], ["H", 0.5, 0.8333, 0.2572], ["H", 0.5, 0.3333, 0.2572], ["H", 0.6667, 0.6667, 0.2572], ["H", 0.8333, 0.0, 0.2572], ["H", 0.6667, 0.1667, 0.2572], ["H", 0.8333, 0.5, 0.2572], ["H", 0.0, 0.8333, 0.2572], ["H", 0.0, 0.3333, 0.2572], ["O", 0.9805, 0.1927, 0.6936], ["O", 0.6281, 0.5793, 0.8306], ["Dy", 0.773, 0.1921, 0.7801], ["Dy", 0.8979, 0.4695, 0.7325], ["O", 0.9934, 0.0207, 0.8396], ["Dy", 0.999, 0.836, 0.9276], ["O", 0.5006, 0.4964, 0.9632], ["Ga", 0.7252, 0.5498, 0.797], ["O", 0.5997, 0.9785, 0.7762], ["O", 0.7541, 0.735, 0.6813], ["O", 0.5181, 0.2369, 0.8313], ["Dy", 0.3293, 0.0728, 0.7986], ["O", 0.57, 0.0333, 0.8737], ["O", 0.845, 0.1817, 0.6357], ["O", 0.0988, 0.462, 0.7494], ["O", 0.9951, 0.4935, 0.9649], ["O", 0.1701, 0.3362, 0.6357], ["O", 0.3305, 0.538, 0.6867], ["O", 0.792, 0.8549, 0.9067], ["Dy", 0.3994, 0.4326, 0.8105], ["O", 0.5472, 0.4199, 0.7783], ["O", 0.4273, 0.695, 0.9031], ["O", 0.75, 0.3353, 0.9165], ["O", 0.8724, 0.1757, 0.8857], ["O", 0.1544, 0.34, 0.9626], ["Dy", 0.8124, 0.0116, 0.6665], ["O", 0.7863, 0.7368, 0.7792], ["Dy", 0.1851, 0.8871, 0.7295], ["Dy", 0.2542, 0.5456, 0.8703], ["Ga", 0.9018, 0.4211, 0.8274], ["O", 0.99, 0.9932, 0.9635], ["O", 0.8367, 0.4435, 0.8631], ["O", 0.8394, 0.6567, 0.6346], ["Dy", 0.5367, 0.6957, 0.6647], ["O", 0.8227, 0.2203, 0.8272], ["O", 0.2327, 0.2133, 0.8085], ["O", 0.3163, 0.7621, 0.8582], ["Dy", 0.0098, 0.3732, 0.6629], ["Dy", 0.3379, 0.5585, 0.7334], ["O", 0.3506, 0.1564, 0.9626], ["O", 0.0064, 0.9384, 0.7134], ["Ga", 0.4794, 0.1528, 0.6584], ["Dy", 0.615, 0.4261, 0.8646], ["O", 0.8767, 0.4325, 0.6875], ["Dy", 0.5943, 0.6914, 0.9304], ["Dy", 0.9006, 0.0676, 0.9277], ["O", 0.266, 0.0092, 0.8496], ["O", 0.3982, 0.0169, 0.6915], ["Dy", 0.9936, 0.8299, 0.6643], ["Ga", 0.0368, 0.0893, 0.802], ["Dy", 0.1945, 0.1561, 0.8678], ["Ga", 0.4542, 0.1092, 0.863], ["Ga", 0.9934, 0.7927, 0.787], ["Ga", 0.1608, 0.5, 0.9453], ["Dy", 0.527, 0.9712, 0.7291], ["Dy", 0.3191, 0.334, 0.6691], ["Dy", 0.604, 0.791, 0.7901], ["O", 0.1932, 0.8326, 0.8011], ["Dy", 0.5143, 0.3037, 0.7344], ["O", 0.1676, 0.8475, 0.6339], ["Dy", 0.3039, 0.8152, 0.6643], ["O", 0.3344, 0.1707, 0.6367], ["O", 0.5041, 0.0037, 0.965], ["O", 0.7189, 0.5176, 0.7223], ["O", 0.5991, 0.9034, 0.6895], ["O", 0.099, 0.5368, 0.8306], ["O", 0.1669, 0.8455, 0.964], ["O", 0.8354, 0.181, 0.9647], ["O", 0.317, 0.6545, 0.9629], ["O", 0.8399, 0.6775, 0.9618], ["O", 0.9146, 0.7004, 0.8228], ["Dy", 0.7756, 0.7384, 0.729], ["O", 0.1133, 0.7548, 0.6909], ["O", 0.4407, 0.2324, 0.8901], ["O", 0.4856, 0.0044, 0.6356], ["O", 0.3551, 0.6841, 0.6346], ["O", 0.3177, 0.7702, 0.7405], ["O", 0.6638, 0.3368, 0.9687], ["O", 0.0169, 0.5248, 0.6331], ["O", 0.946, 0.1394, 0.7743], ["O", 0.9807, 0.7678, 0.883], ["O", 0.8243, 0.4401, 0.7924], ["O", 0.3844, 0.0772, 0.7524], ["Ga", 0.8908, 0.3559, 0.891], ["O", 0.5052, 0.3087, 0.6844], ["Dy", 0.7228, 0.4886, 0.6698], ["Dy", 0.1213, 0.7699, 0.8486], ["O", 0.0861, 0.4616, 0.9072], ["O", 0.3749, 0.6062, 0.7909], ["O", 0.6763, 0.8549, 0.9641], ["O", 0.2986, 0.3169, 0.7258], ["O", 0.6489, 0.3121, 0.636], ["Dy", 0.8244, 0.8073, 0.8577], ["Dy", 0.0683, 0.1563, 0.7326], ["Dy", 0.1859, 0.64, 0.7821], ["O", 0.6981, 0.2389, 0.7395], ["O", 0.6736, 0.8534, 0.6327], ["O", 0.6124, 0.5277, 0.9046], ["O", 0.0859, 0.0692, 0.9079], ["O", 0.3252, 0.3994, 0.8576], ["O", 0.3192, 0.9246, 0.91], ["Dy", 0.5258, 0.3417, 0.9332], ["O", 0.5014, 0.4991, 0.6377], ["Ga", 0.4248, 0.8568, 0.8903], ["O", 0.5714, 0.7253, 0.7416], ["Ga", 0.8179, 0.3359, 0.952], ["Ga", 0.7453, 0.0714, 0.854], ["Ga", 0.3434, 0.9819, 0.9473], ["O", 0.0886, 0.9856, 0.7752], ["O", 0.0114, 0.6944, 0.7549], ["O", 0.6933, 0.8975, 0.8367], ["O", 0.9858, 0.997, 0.6368]]}, "structure_after_r2scan": {"lattice_angstrom": [[9.228, 5.328, 0.0], [-9.228, 5.328, 0.0], [0.0, 0.0, 45.764]], "sites_fractional": [["Si", 0.0036, 0.5049, 0.5986], ["Si", 0.1675, 0.8363, 0.5981], ["Si", 0.9978, 0.0001, 0.6003], ["Si", 0.1686, 0.3345, 0.5991], ["Si", 0.3378, 0.6696, 0.5992], ["Si", 0.3332, 0.1663, 0.5995], ["Si", 0.5005, 0.4994, 0.6005], ["Si", 0.6698, 0.8374, 0.598], ["Si", 0.5005, 0.0017, 0.5987], ["Si", 0.6655, 0.3301, 0.5993], ["Si", 0.8346, 0.6636, 0.5991], ["Si", 0.8383, 0.1741, 0.5994], ["C", 0.1709, 0.6708, 0.5851], ["C", 0.3347, 0.0024, 0.585], ["C", 0.1664, 0.1657, 0.5863], ["C", 0.3357, 0.5012, 0.5859], ["C", 0.5022, 0.8361, 0.585], ["C", 0.5, 0.3335, 0.586], ["C", 0.6674, 0.6666, 0.5862], ["C", 0.836, 0.0049, 0.5854], ["C", 0.6682, 0.1667, 0.5855], ["C", 0.8323, 0.4973, 0.5852], ["C", 0.9991, 0.8341, 0.5856], ["C", 0.0038, 0.3371, 0.5851], ["Si", 0.1677, 0.6674, 0.544], ["Si", 0.3336, 0.0006, 0.5438], ["Si", 0.1664, 0.166, 0.5444], ["Si", 0.3338, 0.5002, 0.5443], ["Si", 0.5001, 0.8339, 0.5439], ["Si", 0.4999, 0.3335, 0.5443], ["Si", 0.6664, 0.666, 0.5443], ["Si", 0.8341, 0.0012, 0.5441], ["Si", 0.6671, 0.1665, 0.5441], ["Si", 0.8327, 0.499, 0.544], ["Si", 0.9995, 0.8336, 0.5441], ["Si", 0.0006, 0.3338, 0.544], ["C", 0.1667, 0.5, 0.5302], ["C", 0.3333, 0.8333, 0.5302], ["C", 0.1667, 1.0, 0.5302], ["C", 0.3333, 0.3333, 0.5302], ["C", 0.5, 0.6667, 0.5302], ["C", 0.5, 0.1667, 0.5302], ["C", 0.6667, 0.5, 0.5302], ["C", 0.8333, 0.8333, 0.5302], ["C", 0.6667, 1.0, 0.5302], ["C", 0.8333, 0.3333, 0.5302], ["C", 0.0, 0.6667, 0.5302], ["C", 0.0, 0.1667, 0.5302], ["Si", 0.1667, 0.5, 0.4888], ["Si", 0.3333, 0.8333, 0.4888], ["Si", 0.1667, 1.0, 0.4888], ["Si", 0.3333, 0.3333, 0.4888], ["Si", 0.5, 0.6667, 0.4888], ["Si", 0.5, 0.1667, 0.4888], ["Si", 0.6667, 0.5, 0.4888], ["Si", 0.8333, 0.8333, 0.4888], ["Si", 0.6667, 1.0, 0.4888], ["Si", 0.8333, 0.3333, 0.4888], ["Si", 0.0, 0.6667, 0.4888], ["Si", 0.0, 0.1667, 0.4888], ["C", 0.1667, 0.6667, 0.475], ["C", 0.3333, 0.0, 0.475], ["C", 0.1667, 0.1667, 0.475], ["C", 0.3333, 0.5, 0.475], ["C", 0.5, 0.8333, 0.475], ["C", 0.5, 0.3333, 0.475], ["C", 0.6667, 0.6667, 0.475], ["C", 0.8333, 0.0, 0.475], ["C", 0.6667, 0.1667, 0.475], ["C", 0.8333, 0.5, 0.475], ["C", 0.0, 0.8333, 0.475], ["C", 0.0, 0.3333, 0.475], ["Si", 0.1667, 0.6667, 0.4338], ["Si", 0.3333, 0.0, 0.4338], ["Si", 0.1667, 0.1667, 0.4338], ["Si", 0.3333, 0.5, 0.4338], ["Si", 0.5, 0.8333, 0.4338], ["Si", 0.5, 0.3333, 0.4338], ["Si", 0.6667, 0.6667, 0.4338], ["Si", 0.8333, 0.0, 0.4338], ["Si", 0.6667, 0.1667, 0.4338], ["Si", 0.8333, 0.5, 0.4338], ["Si", 0.0, 0.8333, 0.4338], ["Si", 0.0, 0.3333, 0.4338], ["C", 1.0, 0.5, 0.4201], ["C", 0.1667, 0.8333, 0.4201], ["C", 0.0, 0.0, 0.4201], ["C", 0.1667, 0.3333, 0.4201], ["C", 0.3333, 0.6667, 0.4201], ["C", 0.3333, 0.1667, 0.4201], ["C", 0.5, 0.5, 0.4201], ["C", 0.6667, 0.8333, 0.4201], ["C", 0.5, 1.0, 0.4201], ["C", 0.6667, 0.3333, 0.4201], ["C", 0.8333, 0.6667, 0.4201], ["C", 0.8333, 0.1667, 0.4201], ["Si", 1.0, 0.5, 0.3787], ["Si", 0.1667, 0.8333, 0.3787], ["Si", 0.0, 0.0, 0.3787], ["Si", 0.1667, 0.3333, 0.3787], ["Si", 0.3333, 0.6667, 0.3787], ["Si", 0.3333, 0.1667, 0.3787], ["Si", 0.5, 0.5, 0.3787], ["Si", 0.6667, 0.8333, 0.3787], ["Si", 0.5, 1.0, 0.3787], ["Si", 0.6667, 0.3333, 0.3787], ["Si", 0.8333, 0.6667, 0.3787], ["Si", 0.8333, 0.1667, 0.3787], ["C", 0.1667, 0.6667, 0.365], ["C", 0.3333, 0.0, 0.365], ["C", 0.1667, 0.1667, 0.365], ["C", 0.3333, 0.5, 0.365], ["C", 0.5, 0.8333, 0.365], ["C", 0.5, 0.3333, 0.365], ["C", 0.6667, 0.6667, 0.365], ["C", 0.8333, 0.0, 0.365], ["C", 0.6667, 0.1667, 0.365], ["C", 0.8333, 0.5, 0.365], ["C", 0.0, 0.8333, 0.365], ["C", 0.0, 0.3333, 0.365], ["H", 0.1667, 0.6667, 0.3416], ["H", 0.3333, 0.0, 0.3416], ["H", 0.1667, 0.1667, 0.3416], ["H", 0.3333, 0.5, 0.3416], ["H", 0.5, 0.8333, 0.3416], ["H", 0.5, 0.3333, 0.3416], ["H", 0.6667, 0.6667, 0.3416], ["H", 0.8333, 0.0, 0.3416], ["H", 0.6667, 0.1667, 0.3416], ["H", 0.8333, 0.5, 0.3416], ["H", 0.0, 0.8333, 0.3416], ["H", 0.0, 0.3333, 0.3416], ["Si", 0.9976, 0.4988, 0.0018], ["Si", 0.1622, 0.8311, 0.0001], ["Si", 0.9971, 0.9956, 0.9988], ["Si", 0.1648, 0.331, 0.9988], ["Si", 0.3304, 0.6632, 0.9988], ["Si", 0.3321, 0.1608, 0.9989], ["Si", 0.4975, 0.497, 0.9991], ["Si", 0.6679, 0.8362, 0.9982], ["Si", 0.5006, 0.9981, 0.0001], ["Si", 0.6627, 0.3318, 0.0038], ["Si", 0.8305, 0.6665, 0.9972], ["Si", 0.833, 0.1655, 0.001], ["C", 0.1651, 0.6656, 0.0132], ["C", 0.3317, 0.9965, 0.0136], ["C", 0.166, 0.1644, 0.0118], ["C", 0.3314, 0.4977, 0.0129], ["C", 0.4982, 0.8302, 0.0126], ["C", 0.4947, 0.3301, 0.0139], ["C", 0.6647, 0.666, 0.0121], ["C", 0.8334, 1.0, 0.0134], ["C", 0.666, 0.1647, 0.0145], ["C", 0.8321, 0.501, 0.0138], ["C", 0.9968, 0.8303, 0.0132], ["C", 0.9996, 0.3325, 0.014], ["Si", 0.1666, 0.6666, 0.0549], ["Si", 0.3328, 0.9994, 0.0549], ["Si", 0.1667, 0.1663, 0.0542], ["Si", 0.3332, 0.4997, 0.0545], ["Si", 0.4995, 0.8321, 0.0544], ["Si", 0.4981, 0.3326, 0.0552], ["Si", 0.6664, 0.6668, 0.054], ["Si", 0.8333, 0.9998, 0.0548], ["Si", 0.6665, 0.1656, 0.0555], ["Si", 0.8337, 0.5012, 0.0552], ["Si", 0.999, 0.8325, 0.0546], ["Si", 0.0001, 0.333, 0.0552], ["C", 0.1667, 0.5, 0.0687], ["C", 0.3333, 0.8333, 0.0687], ["C", 0.1667, 1.0, 0.0687], ["C", 0.3333, 0.3333, 0.0687], ["C", 0.5, 0.6667, 0.0687], ["C", 0.5, 0.1667, 0.0687], ["C", 0.6667, 0.5, 0.0687], ["C", 0.8333, 0.8333, 0.0687], ["C", 0.6667, 1.0, 0.0687], ["C", 0.8333, 0.3333, 0.0687], ["C", 0.0, 0.6667, 0.0687], ["C", 0.0, 0.1667, 0.0687], ["Si", 0.1667, 0.5, 0.11], ["Si", 0.3333, 0.8333, 0.11], ["Si", 0.1667, 1.0, 0.11], ["Si", 0.3333, 0.3333, 0.11], ["Si", 0.5, 0.6667, 0.11], ["Si", 0.5, 0.1667, 0.11], ["Si", 0.6667, 0.5, 0.11], ["Si", 0.8333, 0.8333, 0.11], ["Si", 0.6667, 1.0, 0.11], ["Si", 0.8333, 0.3333, 0.11], ["Si", 0.0, 0.6667, 0.11], ["Si", 0.0, 0.1667, 0.11], ["C", 0.1667, 0.6667, 0.1238], ["C", 0.3333, 0.0, 0.1238], ["C", 0.1667, 0.1667, 0.1238], ["C", 0.3333, 0.5, 0.1238], ["C", 0.5, 0.8333, 0.1238], ["C", 0.5, 0.3333, 0.1238], ["C", 0.6667, 0.6667, 0.1238], ["C", 0.8333, 0.0, 0.1238], ["C", 0.6667, 0.1667, 0.1238], ["C", 0.8333, 0.5, 0.1238], ["C", 0.0, 0.8333, 0.1238], ["C", 0.0, 0.3333, 0.1238], ["Si", 0.1667, 0.6667, 0.1651], ["Si", 0.3333, 0.0, 0.1651], ["Si", 0.1667, 0.1667, 0.1651], ["Si", 0.3333, 0.5, 0.1651], ["Si", 0.5, 0.8333, 0.1651], ["Si", 0.5, 0.3333, 0.1651], ["Si", 0.6667, 0.6667, 0.1651], ["Si", 0.8333, 0.0, 0.1651], ["Si", 0.6667, 0.1667, 0.1651], ["Si", 0.8333, 0.5, 0.1651], ["Si", 0.0, 0.8333, 0.1651], ["Si", 0.0, 0.3333, 0.1651], ["C", 1.0, 0.5, 0.1787], ["C", 0.1667, 0.8333, 0.1787], ["C", 0.0, 0.0, 0.1787], ["C", 0.1667, 0.3333, 0.1787], ["C", 0.3333, 0.6667, 0.1787], ["C", 0.3333, 0.1667, 0.1787], ["C", 0.5, 0.5, 0.1787], ["C", 0.6667, 0.8333, 0.1787], ["C", 0.5, 1.0, 0.1787], ["C", 0.6667, 0.3333, 0.1787], ["C", 0.8333, 0.6667, 0.1787], ["C", 0.8333, 0.1667, 0.1787], ["Si", 1.0, 0.5, 0.2201], ["Si", 0.1667, 0.8333, 0.2201], ["Si", 0.0, 0.0, 0.2201], ["Si", 0.1667, 0.3333, 0.2201], ["Si", 0.3333, 0.6667, 0.2201], ["Si", 0.3333, 0.1667, 0.2201], ["Si", 0.5, 0.5, 0.2201], ["Si", 0.6667, 0.8333, 0.2201], ["Si", 0.5, 1.0, 0.2201], ["Si", 0.6667, 0.3333, 0.2201], ["Si", 0.8333, 0.6667, 0.2201], ["Si", 0.8333, 0.1667, 0.2201], ["C", 0.1667, 0.6667, 0.2339], ["C", 0.3333, 0.0, 0.2339], ["C", 0.1667, 0.1667, 0.2339], ["C", 0.3333, 0.5, 0.2339], ["C", 0.5, 0.8333, 0.2339], ["C", 0.5, 0.3333, 0.2339], ["C", 0.6667, 0.6667, 0.2339], ["C", 0.8333, 0.0, 0.2339], ["C", 0.6667, 0.1667, 0.2339], ["C", 0.8333, 0.5, 0.2339], ["C", 0.0, 0.8333, 0.2339], ["C", 0.0, 0.3333, 0.2339], ["H", 0.1667, 0.6667, 0.2572], ["H", 0.3333, 0.0, 0.2572], ["H", 0.1667, 0.1667, 0.2572], ["H", 0.3333, 0.5, 0.2572], ["H", 0.5, 0.8333, 0.2572], ["H", 0.5, 0.3333, 0.2572], ["H", 0.6667, 0.6667, 0.2572], ["H", 0.8333, 0.0, 0.2572], ["H", 0.6667, 0.1667, 0.2572], ["H", 0.8333, 0.5, 0.2572], ["H", 0.0, 0.8333, 0.2572], ["H", 0.0, 0.3333, 0.2572], ["O", 0.0034, 0.1924, 0.6916], ["O", 0.6204, 0.5435, 0.8318], ["Dy", 0.7651, 0.1598, 0.7812], ["Dy", 0.8886, 0.4378, 0.7346], ["O", 0.988, 0.9887, 0.8385], ["Dy", 0.9933, 0.8227, 0.9283], ["O", 0.4959, 0.4858, 0.9631], ["Ga", 0.7157, 0.5165, 0.7978], ["O", 0.5921, 0.949, 0.7761], ["O", 0.7493, 0.7041, 0.6826], ["O", 0.5118, 0.2056, 0.8331], ["Dy", 0.3275, 0.0496, 0.7996], ["O", 0.5622, 0.0053, 0.8741], ["O", 0.8523, 0.1905, 0.6355], ["O", 0.0988, 0.4374, 0.7493], ["O", 0.9923, 0.4891, 0.9643], ["O", 0.1732, 0.333, 0.635], ["O", 0.3192, 0.5252, 0.6861], ["O", 0.7845, 0.8341, 0.9062], ["Dy", 0.3921, 0.4058, 0.8114], ["O", 0.5385, 0.3881, 0.7789], ["O", 0.4206, 0.6686, 0.9039], ["O", 0.7449, 0.3203, 0.9155], ["O", 0.8652, 0.1513, 0.8862], ["O", 0.1552, 0.3349, 0.9628], ["Dy", 0.8166, 0.0233, 0.6648], ["O", 0.7779, 0.703, 0.78], ["Dy", 0.1765, 0.8644, 0.7315], ["Dy", 0.2466, 0.5196, 0.8716], ["Ga", 0.9027, 0.3959, 0.8272], ["O", 0.9891, 0.9854, 0.9635], ["O", 0.8422, 0.4235, 0.8627], ["O", 0.8412, 0.6536, 0.6346], ["Dy", 0.5411, 0.6888, 0.6656], ["O", 0.8211, 0.1941, 0.8278], ["O", 0.2274, 0.1869, 0.8056], ["O", 0.3087, 0.7371, 0.8596], ["Dy", 0.045, 0.3945, 0.6652], ["Dy", 0.3363, 0.5398, 0.7332], ["O", 0.3442, 0.1478, 0.9623], ["O", 0.0057, 0.9257, 0.7134], ["Ga", 0.4869, 0.155, 0.6577], ["Dy", 0.6189, 0.3969, 0.8661], ["O", 0.8832, 0.417, 0.6892], ["Dy", 0.5929, 0.6745, 0.9311], ["Dy", 0.8828, 0.0429, 0.9294], ["O", 0.2565, 0.9832, 0.8501], ["O", 0.4109, 0.0208, 0.6915], ["Dy", 0.992, 0.8259, 0.6644], ["Ga", 0.0305, 0.059, 0.8009], ["Dy", 0.1808, 0.127, 0.8685], ["Ga", 0.4408, 0.0795, 0.8657], ["Ga", 0.9872, 0.7614, 0.7882], ["Ga", 0.158, 0.4921, 0.946], ["Dy", 0.5226, 0.9564, 0.7293], ["Dy", 0.3184, 0.3243, 0.6683], ["Dy", 0.6, 0.7628, 0.7897], ["O", 0.1895, 0.8081, 0.8016], ["Dy", 0.5081, 0.281, 0.7336], ["O", 0.1685, 0.8463, 0.634], ["Dy", 0.3108, 0.8209, 0.6635], ["O", 0.3366, 0.1675, 0.6363], ["O", 0.5029, 0.0022, 0.9644], ["O", 0.7189, 0.4946, 0.7239], ["O", 0.6056, 0.8978, 0.6898], ["O", 0.0996, 0.5127, 0.8299], ["O", 0.1635, 0.8373, 0.9635], ["O", 0.8344, 0.1769, 0.9642], ["O", 0.3145, 0.65, 0.9626], ["O", 0.8316, 0.6694, 0.9615], ["O", 0.9079, 0.6678, 0.8234], ["Dy", 0.7779, 0.7176, 0.7297], ["O", 0.1183, 0.7528, 0.6903], ["O", 0.4332, 0.2124, 0.8909], ["O", 0.4899, 0.0047, 0.6351], ["O", 0.3553, 0.6814, 0.6351], ["O", 0.3138, 0.7489, 0.7405], ["O", 0.6641, 0.3339, 0.968], ["O", 0.0122, 0.5158, 0.6336], ["O", 0.9363, 0.1081, 0.7734], ["O", 0.9771, 0.7492, 0.8835], ["O", 0.818, 0.4091, 0.7925], ["O", 0.3794, 0.0541, 0.7527], ["Ga", 0.8874, 0.3326, 0.8915], ["O", 0.512, 0.3085, 0.6838], ["Dy", 0.7355, 0.481, 0.6704], ["Dy", 0.1147, 0.7442, 0.8493], ["O", 0.0804, 0.4444, 0.9077], ["O", 0.3737, 0.5807, 0.7901], ["O", 0.6789, 0.8528, 0.9628], ["O", 0.3015, 0.302, 0.7244], ["O", 0.6513, 0.3126, 0.6354], ["Dy", 0.8155, 0.7784, 0.8584], ["Dy", 0.0705, 0.145, 0.7317], ["Dy", 0.1852, 0.6162, 0.7823], ["O", 0.6928, 0.2092, 0.74], ["O", 0.6756, 0.847, 0.6336], ["O", 0.6056, 0.5098, 0.9037], ["O", 0.0715, 0.0471, 0.9082], ["O", 0.3021, 0.3649, 0.8568], ["O", 0.3214, 0.9146, 0.9096], ["Dy", 0.5179, 0.3277, 0.9338], ["O", 0.4972, 0.4953, 0.6373], ["Ga", 0.4177, 0.831, 0.8918], ["O", 0.5717, 0.7017, 0.741], ["Ga", 0.816, 0.3308, 0.9515], ["Ga", 0.7375, 0.0447, 0.8548], ["Ga", 0.3391, 0.9731, 0.9472], ["O", 0.079, 0.9512, 0.7749], ["O", 0.0075, 0.6664, 0.7555], ["O", 0.6884, 0.8726, 0.8366], ["O", 0.9842, 0.993, 0.6367]]}, "definitions": "The barrier for holes is the channel's valence edge less the insulator's, and that for electrons is the insulator's conduction edge less the channel's. By our own rule, the glass's valence edge passes over one filled level for every 20 anions, which in oxides usually puts it 0.2 to 0.7 eV under the highest, and with nitrogen can put it further. Its conduction edge passes over up to as many empty levels that are spread over fewer than ten atoms.", "run_times": ["r²SCAN and HSE06 on the channel's crystal in our DFT code (8 atoms): 8 s on 16 vCPUs (Intel Xeon).", "melt, quench and vibrations of the glass with PET-MAD, 6 runs (100 atoms): 1,215 to 1,821 s each on 4 vCPUs (AMD EPYC, Intel Xeon).", "r²SCAN relaxation of the glass in our DFT code, 6 runs (100 atoms): 254 to 564 s each on 16 vCPUs (AMD EPYC, Intel Xeon).", "levels of the glass in our DFT code, once with HSE06 and twice with dielectric-dependent PBE0, 6 runs (100 atoms): 234 to 419 s each on 16 vCPUs (AMD EPYC).", "melt and quench of the insulator on the channel with PET-MAD, 10 runs (280 atoms): 932 to 1,899 s each on 16 vCPUs (AMD EPYC).", "r²SCAN relaxation of the stack in our DFT code, 10 runs (376 atoms): 204 to 371 s each on 16 vCPUs (AMD EPYC)."]}